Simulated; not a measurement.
{"formula": "NaPtF6", "space_group": "P312", "property": "effective masses", "method": {"name": "r²SCAN without spin–orbit coupling or phonons, as the bare bands' conductivity masses, averaged over each edge's carriers at 300 K", "program": "The DFT code and BoltzTraP2 26.3.1", "known_error": "Our tests don't cover masses that fail their checks, or that are from a gap under 0.1 eV."}, "notes": ["Carrier masses, by BoltzTraP2 on the DFT code's bands in r²SCAN without spin–orbit coupling, whose gap is 0.08 eV. They are averaged over the carriers in all of a band edge's valleys at 300 K, with one relaxation time. The figures in these notes are only a guide, and aren't given as values.", "Values are capped at 50 mₑ. A heavier mass is only rough, and the interpolation's noise can make it far too light.", "The remaining notes are on the crystal's structure and ground state.", "The ground state's two gaps alone don't show whether spin–orbit coupling has inverted the bands.", "The magnetic orders were compared without spin–orbit coupling, which is strong on Pt, and can change which is lowest.", "r²SCAN can choose the wrong magnetic order, or give one to a crystal that really has none."], "caution": "Some of these results are doubtful; see the notes after them.", "structure": {"cell": {"a": 5.146, "c": 4.998}, "sites": [["Na", "1a", 0, 0, 0], ["Pt", "1d", "1/3", "2/3", 0.5], ["F", "6l", 0.0344, 0.3698, 0.2768]], "relaxed_in": "r²SCAN", "starting_structure": "a calculated one from the Alexandria database"}, "values": {"electron_mass_mₑ": null, "hole_mass_mₑ": null}, "ground_state": {"method": "r²SCAN", "program": "dft", "energy_above_hull_meV_per_atom": 0, "magnetic_order": "antiferromagnetic"}, "notes_on_the_results": {"notes": ["Electrons: 5.39 mₑ in the ab plane and 2700 along c, with a harmonic mean of 8.08. Their density-of-states mass, with all bands and valleys, is 7.19 mₑ. At the edge's own wavevector, the next band of its spin lies 3.41 eV higher. Among the states within 0.1 eV of the edge, that vertical distance falls to about 3.24 eV.", "Holes: 9.64 mₑ in the ab plane and 62 along c, with a harmonic mean of 13.4. Their density-of-states mass, with all bands and valleys, is 16.2 mₑ. At the edge's own wavevector, the next band of its spin lies 0.27 eV lower. Among the states within 0.1 eV of the edge, that vertical distance falls to about 0.01 eV.", "The magnetic cell is twice as large as the crystal's primitive cell. That folds the bands, so the next band can be the same one, brought from another wavevector.", "With a gap under 0.1 eV the masses are unsure, since a slight error in the levels could close it, or change a light mass greatly.", "The remaining notes are on the crystal's structure and ground state.", "The Pt ions lie on a symmetry axis and, by a rough count from the net moment, may have their d level partly filled. Uniform strains that split it led to no clearly lower state, but no run started from a Jahn–Teller distortion that alternates from ion to ion. So r²SCAN could have missed a gap that needs such a distortion, or an order of the orbitals or charges.", "Without a U, the gap in r²SCAN of a compound with moments on an open d shell can be several times too narrow.", "Spin–orbit coupling takes the ground state's largest spin moment from 0.39 to 0.20 μB."]}, "run_times": {"this_property": ["r²SCAN single point with band energies, 4 runs (16 atoms, 500 k-points, spin-polarised): from 10 s (bands at 40 k-points) to 83 s (bands at 320 k-points) on 16 vCPUs, summing to 3.4 min.", "BoltzTraP2, band interpolation and Boltzmann transport (16 atoms, 10 bands, 40 irreducible k-points): 6 s on 4 vCPUs (AMD EPYC).", "Together these used 55 vCPU-minutes."]}}